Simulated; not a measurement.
{"formula": "C20H24Cl4N2O4Pd", "space_group": "P-1", "property": "Bader charges", "method": {"name": "r²SCAN+rVV10, with Bader's analysis of the density", "program": "our DFT code", "known_error": "In our tests on over 100 crystals, our DFT code's and VASP's mean charges of an element differed by 0.01 e in the median, and by about 0.3 e at most, in perchlorates, where our DFT code's match a calculation with all the electrons."}, "notes": ["Sites are numbered by element in the order of the structure's list, and are given only where an element's atoms differ by 0.05 e or more.", "A Bader charge is not an oxidation state: in a salt it's usually smaller, and in an alloy it also counts how the atoms share the space.", "Our own script averages the atoms' charges, and gives any maximum of the density on a bond between two like atoms of a non-metal or metalloid to those atoms.", "The remaining notes are on the crystal's structure and ground state.", "In a crystal of molecules, the gap in r²SCAN+rVV10 was typically 35 to 45% narrower than by G₀W₀ in our tests."], "structure": {"cell": {"a": 6.838, "b": 8.02, "c": 10.035, "alpha": 88.25, "beta": 89.46, "gamma": 92.13}, "sites": [["N", "2i", 0.3045, 0.3638, 0.6201], ["H", "2i", 0.1482, 0.3618, 0.8921], ["H", "2i", 0.148, 0.8013, 0.5142], ["H", "2i", 0.1808, 0.7203, 0.7531], ["H", "2i", 0.1607, 0.7169, 0.2735], ["H", "2i", 0.2233, 0.4992, 0.1126], ["H", "2i", 0.3225, 0.5281, 0.9145], ["H", "2i", 0.3564, 0.2491, 0.6484], ["H", "2i", 0.325, 0.2186, 0.1873], ["H", "2i", 0.3994, 0.3266, 0.8697], ["H", "2i", 0.3612, 0.0177, 0.7736], ["H", "2i", 0.4202, 0.0535, 0.3736], ["H", "2i", 0.4328, 0.916, 0.1838], ["Pd", "1a", 0, 0, 0], ["C", "2i", 0.1906, 0.6764, 0.5438], ["C", "2i", 0.2096, 0.6327, 0.6759], ["C", "2i", 0.2058, 0.5947, 0.307], ["C", "2i", 0.2258, 0.5597, 0.4443], ["C", "2i", 0.2684, 0.4723, 0.7142], ["C", "2i", 0.2879, 0.419, 0.856], ["C", "2i", 0.2408, 0.4719, 0.2179], ["C", "2i", 0.2834, 0.399, 0.4867], ["C", "2i", 0.2986, 0.313, 0.2597], ["C", "2i", 0.3209, 0.2744, 0.3941], ["O", "2i", 0.3765, 0.1282, 0.4451], ["O", "2i", 0.485, 0.0658, 0.7381], ["Cl", "2i", 0.0264, 0.0217, 0.7696], ["Cl", "2i", 0.2788, 0.845, 1.0039]], "relaxed_in": "r²SCAN+rVV10", "starting_structure": "a measured one from the Crystallography Open Database"}, "values": {"mean_charges_e": {"N": -1.36, "H": 0.26, "Pd": 0.65, "C": 0.15, "O": -1.23, "Cl": -0.57}, "charges_of_unlike_sites_e": {"H1": 0.08, "H2": 0.11, "H3": 0.13, "H4": 0.11, "H5": 0.06, "H6": 0.07, "H7": 0.53, "H8": 0.09, "H9": 0.07, "H10": 0.61, "H11": 0.66, "H12": 0.61, "C1": -0.03, "C2": 0.02, "C3": -0.03, "C4": 0.01, "C5": 0.54, "C6": -0.03, "C7": -0.03, "C8": 0.43, "C9": -0.01, "C10": 0.64}, "mean_basin_volumes_Å3": {"N": 12.6, "H": 4.8, "Pd": 21.8, "C": 9.6, "O": 17.2, "Cl": 30.3}}, "ground_state": {"method": "r²SCAN+rVV10", "program": "our DFT code", "energy_above_hull_meV_per_atom": 141, "magnetic_order": "none"}, "notes_on_the_results": {"notes": ["The remaining notes are on the crystal's structure and ground state.", "Its volume ends 6% smaller than in the measured structure from which it began. The calculation leaves out thermal and zero-point expansion."]}, "run_times": {"this_property": ["Our DFT code, r²SCAN+rVV10 single point with Bader charges (55 atoms, 72 k-points): 41 s on 16 vCPUs (AMD EPYC)."]}}